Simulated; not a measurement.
{"formula": "Hf2InC", "space_group": "P6_3/mmc", "property": "relaxed structure and ground state", "method": {"name": "r²SCAN0", "program": "dft", "in_general": "The crystal is relaxed with density functional theory in a plane-wave PAW code, using r²SCAN0, a hybrid of r²SCAN with a quarter of exact exchange, with spin. DFT starts from a learned potential's guess (PET-MAD or PET-OMat) where that lies near the starting structure, and from the starting structure too where the guess goes far. A few collinear magnetic orders are tried wherever a moment survives, and the relaxation keeps the starting symmetry unless such an order lowers it. All this is at 0 K, for perfectly ordered crystals, without zero-point energy, spin–orbit coupling, a Hubbard U or long-range dispersion forces. Here r²SCAN relaxes each crystal first and searches its magnetic orders. r²SCAN0 then relaxes it again on a coarser k-mesh, and its energy is corrected to the usual mesh by the change that r²SCAN shows between the two. In HSE06, where we tested it, that leaves an error of about 2 meV per atom in an insulator, and up to 20 in a metal. Where both functionals give a crystal no moments and a gap of over 0.15 eV, and r²SCAN shows that the coarser mesh displaces its structure, that is corrected in the same way."}, "notes": ["r²SCAN0 began from r²SCAN's result, and ran on a coarser k-mesh. Its energy is corrected to the usual mesh by the change that r²SCAN shows between the two, which in a metal leaves it uncertain by 5 to 20 meV per atom."], "values": {"volume_Å3_per_atom": 17.51, "density_g_per_cm3": 11.47, "formation_energy_eV_per_atom": -0.885, "band_gap_eV": 0.0, "magnetic_order": "none"}, "structure": {"cell": {"a": 3.311, "c": 14.754}, "sites": [["Hf", "4f", "1/3", "2/3", 0.5822], ["In", "2c", "1/3", "2/3", 0.25], ["C", "2a", 0, 0, 0]], "relaxed_in": "r²SCAN0", "starting_structure": "a calculated one from the Materials Project", "before_relaxation": {"space_group": "P6_3/mmc", "cell": {"a": 3.31, "c": 14.773}, "sites": [["Hf", "4f", "1/3", "2/3", 0.5823], ["In", "2c", "1/3", "2/3", 0.25], ["C", "2a", 0, 0, 0]]}}, "notes_on_the_results": {"notes": ["Relaxed Hf₂InC: space group P6_3/mmc, 8 atoms in the primitive cell, 17.51 Å³ per atom, 11.47 g/cm³", "Neighbours: Hf has 3 C at 2.26 Å, 9 Hf (3 at 3.09 and 6 at 3.31 Å) and 3 In at 3.13 Å. In has 6 Hf at 3.13 Å and 6 In at 3.31 Å [anticuboctahedron]. C has 6 Hf at 2.26 Å [CHf₆ octahedron, angles 86 to 94°].", "Formation energy: −0.885 eV per atom, from hcp Hf (space group P6_3/mmc), tetragonal In (space group I4/mmm) and graphite (space group P6_3/mmc).", "Magnetism: no moments. No lower state with moments came from a search in r²SCAN.", "r²SCAN had relaxed the crystal to 17.58 Å³ per atom.", "Band gap (r²SCAN0): none, so it is a metal."]}, "run_times": {"this_calculation": ["r²SCAN single point, 7 runs (8 atoms): from 4 s (128 k-points) to 18 s (900 k-points) on 4 vCPUs (AMD EPYC), summing to 73 s.", "r²SCAN relaxation (8 atoms, 363 k-points, 5 steps): 19 s on 4 vCPUs (AMD EPYC).", "r²SCAN0 relaxation (8 atoms, 128 k-points, 4 steps): 2.2 min on 16 vCPUs (AMD EPYC).", "Together these used 41 vCPU-minutes."]}}